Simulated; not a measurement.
{"formula": "La2NiIrO6", "space_group": "P2_1/c", "property": "electric field gradients and quadrupole couplings", "method": {"name": "r²SCAN+U (U = 2.4 eV on Ni)", "program": "our DFT code", "known_error": "These runs use our DFT code's usual PAW data, as the ground state did."}, "notes": ["The gradients are for atoms at rest. Vzz is the tensor's principal value of largest size. A coupling is the size of eQVzz/h, for the isotope's tabulated quadrupole moment Q (Stone, IAEA, INDC(NDS)-0833, 2021). A site's number counts its element's sites in the structure's order.", "Spin–orbit coupling is left out, which can move the gradients at and beside Ir. In our tests it moved some heavy elements' by next to nothing, and Bi's in Bi₂Se₃ by over half.", "The gradients are those of the magnetic state, whose order, uneven filling of the orbitals or slight distortion can give a site a gradient or an asymmetry that the structure's symmetry forbids. Where it makes a site's atoms differ, the largest is given. An NQR line leaves out the hyperfine field of that order, which would split it.", "The gradient at Ir depends on how its open d shell is filled, which spin–orbit coupling, left out here, can change. In our tests on four salts of Fe with nearly degenerate d orbitals, the splittings were mostly 1.6 to 3 times too large.", "The remaining notes are on the crystal's structure and ground state.", "The magnetic orders were compared without spin–orbit coupling, which is strong on Ir, and can change which is lowest.", "r²SCAN+U can choose the wrong magnetic order, or give one to a crystal that really has none."], "caution": "The crystal's structure or ground state is in some doubt; see the notes after the results.", "values": {"sites": {"La": {"Vzz_1e21_V_per_m2": -9.94, "asymmetry": 0.65, "isotope": "139La", "quadrupole_coupling_size_MHz": 49.5, "highest_NQR_line_MHz": 10.1}, "Ni": {"Vzz_1e21_V_per_m2": 2.02, "asymmetry": 0.61, "isotope": "61Ni", "quadrupole_coupling_size_MHz": 7.9, "highest_NQR_line_MHz": 4.19}, "Ir": {"Vzz_1e21_V_per_m2": -28.0, "asymmetry": 0.21, "Vzz_axis": "towards a neighbouring O", "isotope": "191Ir", "quadrupole_coupling_size_MHz": 552, "highest_NQR_line_MHz": 278}, "O1": {"Vzz_1e21_V_per_m2": 10.0, "asymmetry": 0.09, "isotope": "17O", "quadrupole_coupling_size_MHz": 6.21, "highest_NQR_line_MHz": 1.86}, "O2": {"Vzz_1e21_V_per_m2": 8.9, "asymmetry": 0.38, "isotope": "17O", "quadrupole_coupling_size_MHz": 5.51, "highest_NQR_line_MHz": 1.61}, "O3": {"Vzz_1e21_V_per_m2": 8.69, "asymmetry": 0.43, "isotope": "17O", "quadrupole_coupling_size_MHz": 5.38, "highest_NQR_line_MHz": 1.56}}}, "structure": {"cell": {"a": 5.576, "b": 5.687, "c": 9.589, "beta": 125.1}, "sites": [["La", "4e", 0.2354, 0.0517, 0.7487], ["Ni", "2a", 0, 0, 0], ["Ir", "2d", 0.5, 0, 0.5], ["O", "4e", 0.1549, 0.2056, 0.4521], ["O", "4e", 0.2572, 0.7121, 0.4553], ["O", "4e", 0.341, 0.0175, 0.2531]], "relaxed_in": "r²SCAN+U (U = 2.4 eV on Ni)", "starting_structure": "a calculated one from the Materials Project"}, "ground_state": {"method": "r²SCAN+U", "program": "our DFT code", "energy_above_hull_meV_per_atom": 0, "magnetic_order": "ferrimagnetic"}, "notes_on_the_results": {"notes": ["By Löwdin's projections in our DFT code, Ir's d orbitals hold 7.04 electrons, and dxy + dx²−y² − (dxz + dyz)/2 − dz² is −0.50, with z along the axis of Vzz. These counts move charge from anions to cations, so they compare only between sites with like neighbours, and to about 0.03 electron. A positive imbalance makes Vzz more positive, but uneven p orbitals, which aren't counted, often outweigh it.", "The gradient at Ir is less sure than the known error says.", "The gradient at Ni is less sure than the known error says. In our repeats of gradients over 0.3 × 10²¹ V/m² that passed our other checks, our DFT code's and VASP's sizes differed by over a quarter at 17 of 48 sites of Ni, against 4% of the sites of most other elements.", "The remaining notes are on the crystal's structure and ground state.", "The electrons with a U may settle in several states, and this is the lowest that a search found in this cell.", "The crystal has moments on Ir, which has no U, and in our tests on such compounds so narrow a gap in r²SCAN+U was typically a seventh of HSE06's.", "We don't give the band gap with spin–orbit coupling, which is in doubt."]}, "run_times": {"this_property": ["Our DFT code, r²SCAN+U single point with electric field gradients (20 atoms, 160 k-points, spin-polarised): 2.6 min on 4 vCPUs (Intel Xeon).", "Our DFT code, r²SCAN+U single point (20 atoms, 160 k-points, spin-polarised): 48 s on 16 vCPUs (AMD EPYC).", "Together these used 23 vCPU-minutes."]}}